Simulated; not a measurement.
{"formula": "Sc3Zr2N4", "space_group": "R-3m", "property": "electric field gradients and quadrupole couplings", "method": {"name": "r²SCAN", "program": "dft", "known_error": "In our tests on 74 crystals, 83 quadrupole couplings of various elements lay typically 10% from the measured ones, and within 25% four times in five, though small ones can be far off."}, "notes": ["The gradients are for atoms at rest. Vzz is the tensor's principal value of largest size. A coupling is the size of eQVzz/h, for the isotope's tabulated quadrupole moment Q (Stone, IAEA, INDC(NDS)-0833, 2021). A site's number counts its element's sites in the structure's order."], "caution": "Some of these results are doubtful; see the notes after them.", "values": {"sites": {"Sc1": {"Vzz_1e21_V_per_m2": 0.36, "asymmetry": 0.0, "Vzz_axis": "along c", "isotope": "45Sc", "quadrupole_coupling_size_MHz": 1.93, "highest_NQR_line_MHz": 0.413}, "Sc2": {"Vzz_1e21_V_per_m2": -0.14, "asymmetry": 0.0, "Vzz_axis": "along c", "isotope": "45Sc", "quadrupole_coupling_size_MHz": 0.766, "highest_NQR_line_MHz": 0.164}, "Zr": {"Vzz_1e21_V_per_m2": -0.78, "asymmetry": 0.0, "isotope": "91Zr", "quadrupole_coupling_size_MHz": 3.32, "highest_NQR_line_MHz": 0.997}, "N1": {"Vzz_1e21_V_per_m2": 0.38, "asymmetry": 0.0, "isotope": "14N", "quadrupole_coupling_size_MHz": 0.188, "highest_NQR_line_MHz": 0.141}, "N2": {"Vzz_1e21_V_per_m2": -0.15, "asymmetry": 0.0, "isotope": "14N", "quadrupole_coupling_size_MHz": 0.072, "highest_NQR_line_MHz": 0.054}}}, "structure": {"cell": {"a": 3.218, "c": 39.658}, "sites": [["Sc", "3a", 0, 0, 0], ["Sc", "6c", 0, 0, 0.2033], ["Zr", "6c", 0, 0, 0.3998], ["N", "6c", 0, 0, 0.1001], ["N", "6c", 0, 0, 0.3007]], "relaxed_in": "r²SCAN", "starting_structure": "a calculated one, made by putting other elements into a structure from the Materials Project or the Crystallography Open Database and relaxing it with the learned potential PET-OMat"}, "ground_state": {"method": "r²SCAN", "program": "dft", "energy_above_hull_meV_per_atom": 61, "magnetic_order": "none"}, "notes_on_the_results": {"notes": ["At Sc2, a coarser mesh of k-points changes the gradient by 5%.", "At Zr, N1 and N2, a coarser mesh of k-points may change the gradient by up to a quarter, or by 0.04 × 10²¹ V/m² where it is small."]}, "run_times": {"this_property": ["r²SCAN single point with electric field gradients, 2 runs (9 atoms): 7 s (1,600 k-points) and 12 s (3,125 k-points) on 16 vCPUs (AMD EPYC)."]}}